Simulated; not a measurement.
{"formula": "Mg4InGa15", "space_group": "P4/mmm", "property": "relaxed structure and formation energy", "method": {"name": "r²SCAN", "program": "dft", "known_error": "On alloys and other crystals with few anions or none in our tests, it missed measured formation enthalpies by 0.05 eV per atom and volumes by 1.5% on average. Its competing phases and elements may have used any of our builds. Put on one zero, their energies agreed within 0.13 meV per atom in nine of ten, but about one magnetic run in fifty ended in another state."}, "notes": ["The hull is built from a list of measured and predicted phases of these elements, in the same method. Most of those were relaxed by a learned potential and then loosely by DFT, which in a few left the potential's cell as it was.", "The states at the Fermi level are averaged over about 0.1 eV.", "A label such as Mg1 counts that element's sites, in the structure's order.", "The formation energy is relative to hcp Mg, tetragonal In and α-Ga.", "Our list of phases has no other structure of this formula, so none was compared."], "values": {"formation_energy_eV_per_atom": -0.002, "energy_above_hull_meV_per_atom": 94, "cohesive_energy_eV_per_atom": 2.59, "band_gap_eV": 0.0, "states_at_fermi_level_per_eV_per_atom": 0.32, "unenhanced_sommerfeld_coefficient_mJ_per_K2_per_mol_of_atoms": 0.74, "density_g_per_cm3": 5.71, "volume_Å3_per_atom": 18.28, "magnetic_order": "none", "dimensions_of_bonding": 3, "is_polar": false, "nearest_neighbours_Å": {"Ga–Ga": 2.92, "In–Ga": 2.92, "Mg–Ga": 2.92}, "neighbours": {"Mg1 and Mg2": "12 Ga at 2.92 to 2.95 Å [cuboctahedron]", "In": "12 Ga (4 at 2.92 and 8 at 3.13 Å) [cuboctahedron]", "Ga1": "4 In at 2.92 Å and 8 Ga at 3.13 Å [cuboctahedron]", "Ga2, Ga3, Ga4 and Ga6": "8 Ga at 2.92 to 2.96 Å and 4 Mg at 2.92 to 2.94 Å [cuboctahedron]", "Ga5": "8 Ga (4 at 2.92, 2 at 2.96 and 2 at 3.13 Å), 2 Mg at 2.95 Å and 2 In at 3.13 Å [cuboctahedron]"}, "lowest_mixture_of_other_formulas": [{"formula": "Mg2Ga5", "space_group": "I4/mmm", "share_of_atoms": 0.7, "formation_energy_eV_per_atom": -0.137, "structure_is_from": "the Materials Project"}, {"formula": "Ga", "share_of_atoms": 0.25}, {"formula": "In", "share_of_atoms": 0.05}], "energy_above_that_mixture_meV_per_atom": 94}, "structure": {"cell": {"a": 4.125, "c": 21.487}, "sites": [["Mg", "2g", 0, 0, 0.208], ["Mg", "2g", 0, 0, 0.4025], ["In", "1a", 0, 0, 0], ["Ga", "1c", 0.5, 0.5, 0], ["Ga", "2e", 0, 0.5, 0.5], ["Ga", "2h", 0.5, 0.5, 0.2084], ["Ga", "2h", 0.5, 0.5, 0.4027], ["Ga", "4i", 0, 0.5, 0.1098], ["Ga", "4i", 0, 0.5, 0.3053]], "relaxed_in": "r²SCAN", "before_relaxation": {"source": "a calculated one from the Alexandria database", "space_group": "P4/mmm", "cell": {"a": 4.182, "c": 21.853}, "sites": [["Mg", "2g", 0, 0, 0.212], ["Mg", "2g", 0, 0, 0.405], ["In", "1a", 0, 0, 0], ["Ga", "1c", 0.5, 0.5, 0], ["Ga", "2e", 0, 0.5, 0.5], ["Ga", "2h", 0.5, 0.5, 0.2125], ["Ga", "2h", 0.5, 0.5, 0.4076], ["Ga", "4i", 0, 0.5, 0.1126], ["Ga", "4i", 0, 0.5, 0.3095]]}}, "notes_on_the_results": {"notes": ["DFT reaches this structure both by itself and after a learned potential has taken the relaxation's first steps. No distortion of lower symmetry was looked for, except any that an order of spins or orbitals brings, so the crystal may be unstable against one.", "The relaxed crystal is itself among the listed phases, one from Alexandria.", "No moments survive from a start with parallel spins."]}, "run_times": {"relaxation_and_ground_state": ["The learned potential PET-MAD, first guess at the structure, which DFT may not use (20 atoms): 12 s on 4 vCPUs (AMD EPYC).", "r²SCAN single point, 3 runs (20 atoms): from 14 s (98 k-points, light settings) to 37 s (32 k-points, spin-polarised) on 4 vCPUs (Intel Xeon), summing to 85 s.", "r²SCAN single point (20 atoms, 98 k-points, spin-polarised, light settings): 7 s on 16 vCPUs (Intel Xeon).", "r²SCAN relaxation, 5 runs (20 atoms): from 10 s (98 k-points, 5 steps) to 42 s (576 k-points, 5 steps) on 16 vCPUs, summing to 94 s.", "r²SCAN single point with band energies (20 atoms, 128 k-points, bands at 77 k-points): 10 s on 16 vCPUs (AMD EPYC).", "Together these used 36 vCPU-minutes."]}}